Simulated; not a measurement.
{"formula": "NaCa2EuF8", "space_group": "I4/mmm", "property": "refractive index and optical absorption", "method": {"name": "r²SCAN by independent particles, moved to HSE06's gap, without excitons, local fields, phonons or spin–orbit coupling", "program": "dft", "known_error": "We have no test on magnets, and in our tests on 54 other crystals with direct gaps over 1.2 eV, it missed the refractive index measured below the gap by 3% on average."}, "notes": ["Spin–orbit coupling, which is left out, splits a partly filled f shell, and may change the gap and this spectrum markedly.", "The onsets share the error of HSE06's gap. We have no test on trivalent europium, whose empty 4f level may set the gap, and in our tests on three chalcogenides of divalent europium, whose gaps start from 4f levels, HSE06 was 1 to 1.5 eV narrower than the measured gap.", "Coordinates of k are in the reciprocal axes of the conventional cell.", "The remaining notes are on the crystal's structure and ground state.", "r²SCAN puts Eu's filled 4f levels too high, which narrows the gap of a compound of divalent Eu or closes it, and its volume can be 5% too small. It also binds trivalent Eu too weakly, by about 0.6 eV for each Eu atom beyond its usual error, in our test against measurement.", "Beside the open 4f shell of trivalent Ce, Eu or Yb, the gap in r²SCAN usually opens at the 4f levels, and was 4 to 8 times too narrow in our tests on five oxides.", "r²SCAN can choose the wrong magnetic order, or give one to a crystal that really has none."], "caution": "Some of these results are doubtful; see the notes after them.", "values": {"refractive_index_at_long_wavelengths": 1.43, "electronic_permittivity": 2.05, "refractive_index_at_589_nm": 1.44, "refractive_index_at_589_nm_by_polarisation": {"across c": 1.43, "along c": 1.44}, "birefringence_at_long_wavelengths": 0.005, "birefringence_at_589_nm": 0.005, "abbe_number": 120, "onset_of_direct_absorption_at_1_per_μm_eV": 6.89, "onset_above_band_gap_eV": 1.57, "onset_of_direct_absorption_at_10_per_μm_eV": 8.85, "direct_absorption_at_589_nm_per_μm": 0, "efficiency_of_an_ideal_solar_cell_0.5_μm_thick_by_direct_absorption_percent": 0.0}, "structure": {"cell": {"a": 5.459, "c": 10.897}, "sites": [["Na", "2a", 0, 0, 0], ["Ca", "4d", 0, 0.5, 0.25], ["Eu", "2b", 0, 0, 0.5], ["F", "16m", 0.2432, 0.2432, 0.374]], "relaxed_in": "r²SCAN", "starting_structure": "a calculated one, made by putting other elements into a structure from the Materials Project or the Crystallography Open Database and relaxing it with the learned potential PET-OMat"}, "ground_state": {"method": "r²SCAN", "program": "dft", "energy_above_hull_meV_per_atom": 0, "magnetic_order": "ferromagnetic", "kind_of_order_is_decided_in_this_method": false}, "notes_on_the_results": {"notes": ["Every transition is moved up by 4.23 eV, which makes the least direct gap 5.35 eV, as in HSE06. The band gap in HSE06 is 5.32 eV, and without phonons nothing is absorbed between the two.", "The transition across r²SCAN's least direct gap, at the zone-boundary point k = (0.5, 0.5, 0), is forbidden or nearly so: its Kane energy 2|p|²/m is under 0.01 eV. No transition at that point up to 3.0 eV higher has a mean Kane energy of 1 eV.", "Direct absorption that is under 1 per μm, but can still matter in a thick piece, begins at the least direct gap of 5.35 eV.", "Some polarisation reaches 1 per μm at 6.84 eV, and at 6.93 eV all of them do, a spread of 0.09 eV. By axis, it is first reached at 6.93 eV across c and 6.84 eV along c. In between, the strongest absorption falls back to 2.0 per μm, at 6.92 eV.", "Up to 12 eV, the mean ε₂, smoothed by 0.1 eV, has peaks of 0.23 at 7.2 eV and 0.32 at 8.9 eV.", "The shift exceeds the gap that it corrects, so the strength of the absorption near the edge is uncertain. Where that absorption is strong, the index is uncertain too, even at long wavelengths. In a magnet one shift for all transitions is crude, and those within an ion's own shell, which colour many such crystals, are missing. r²SCAN misplaces the f levels of Eu, so the transitions from or to them are unreliable.", "The remaining notes are on the crystal's structure and ground state.", "Its Eu has a moment of about 6 μB, which marks it as trivalent, or nearly so. The real trivalent ion has no moment in its ground state, since its orbital moment, which is left out here, cancels its spin. r²SCAN also puts its one empty majority-spin 4f level at or just above the Fermi level, which closes any real gap or makes it far too narrow.", "The magnetic order is undecided, since the lowest states are too close to rank with confidence.", "The gap depends on the order: in r²SCAN and on the same k-points, another state, with opposed spins and no net moment, has a gap that is 0.06 eV wider."]}, "run_times": {"this_property": ["HSE06 single point with band energies (12 atoms, 75 k-points, bands at 6 k-points, spin-polarised): 24 s on 16 vCPUs (AMD EPYC).", "r²SCAN single point with independent-particle optics (12 atoms, 256 k-points, 112 bands, k·p interpolation between the k-points, spin-polarised): 53 s on 4 vCPUs (AMD EPYC).", "r²SCAN single point with independent-particle optics (12 atoms, 256 k-points, 1 k-point for the optics, 38 empty bands, spin-polarised): 37 s on 4 vCPUs (AMD EPYC).", "Together these used 12 vCPU-minutes."]}}